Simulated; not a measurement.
{"formula": "RaEuHfSnO6", "space_group": "F-43m", "property": "Bader charges", "method": {"name": "r²SCAN, with Bader's analysis of the density", "program": "our DFT code", "known_error": "In our tests on over 100 crystals, our DFT code's and VASP's mean charges of an element differed by 0.01 e in the median, and by about 0.3 e at most, in perchlorates, where our DFT code's match a calculation with all the electrons."}, "notes": ["A Bader charge is not an oxidation state: in a salt it's usually smaller, and in an alloy it also counts how the atoms share the space.", "Our own script averages the atoms' charges, and gives any maximum of the density on a bond between two like atoms of a non-metal or metalloid to those atoms.", "The values leave out spin–orbit coupling.", "The remaining notes are on the crystal's structure and ground state.", "Nearly all the compounds of Ra from which the hull is built are copies of like elements' compounds, so a missing competing phase is likelier than usual.", "r²SCAN can make the volume of a compound of divalent Eu 5% too small.", "Going by its formulas, the lowest mixture of competing phases holds more trivalent Eu than the crystal does. r²SCAN binds that ion too weakly, and so puts the crystal too low against that mixture, by up to about 50 meV per atom.", "r²SCAN puts europium's filled 4f states too high, so the real gap may be much wider than r²SCAN's.", "With spin–orbit coupling a gap in r²SCAN is usually too narrow, so it needn't be nearer the real one than the gap without.", "r²SCAN can choose the wrong magnetic order, or give one to a crystal that really has none."], "values": {"mean_charges_e": {"Ra": 1.6, "Eu": 1.61, "Hf": 2.68, "Sn": 2.57, "O": -1.41}, "mean_basin_volumes_Å3": {"Ra": 23.5, "Eu": 19.1, "Hf": 9.7, "Sn": 9.5, "O": 13.4}}, "structure": {"cell": {"a": 8.286}, "sites": [["Ra", "4a", 0, 0, 0], ["Eu", "4b", 0.5, 0.5, 0.5], ["Hf", "4c", 0.25, 0.25, 0.25], ["Sn", "4d", 0.75, 0.75, 0.75], ["O", "24g", 0.5007, 0.25, 0.25]], "relaxed_in": "r²SCAN", "starting_structure": "a guess, made by putting other elements into another crystal's structure, with its cell estimated from like compounds, by learned potentials and a fit to DFT's volumes"}, "ground_state": {"method": "r²SCAN", "program": "our DFT code", "energy_above_hull_meV_per_atom": 63, "magnetic_order": "ferromagnetic"}, "run_times": {"this_property": ["Our DFT code, r²SCAN single point with Bader charges (10 atoms, 8×8×8 k-mesh, spin-polarised): 1.7 min on 4 vCPUs (Intel Xeon)."]}}